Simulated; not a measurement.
{"film": "amorphous InGaZnO₄ (cooled at 3 K/ps)", "defect": "an oxygen vacancy", "method": "Plane-wave PAW DFT in VASP 6.6.1, with the potentials In_d, Ga_d_GW, Zn, O and H, at 450 eV, in a periodic amorphous cell of about 72 metal atoms, made self-consistent at the one k-point (¼, ¼, ¼). Each run begins with a rough one in PBEsol, which in a charged cell gives a BRMIX warning, as it starts from neutral atoms. Every run is a single point at a structure that r²SCAN relaxed in our DFT code, in a cell that a learned potential had quenched. A defect's structure is a minimum from a search about one site. It needn't be the lowest there, nor its charge the stable one. The cell has one defect for about 100 O, and a uniform background cancels any charge. Its O are matched to the perfect film's by the least movement, which also names any vacant site, and a distance from the defect is from the nearest of that site and its H. r²SCAN and LAK are meta-GGAs, and HSE06 is a screened hybrid. A quadrupole coupling, as NMR sees it, is C_Q = eQV_zz/h, where V_zz is the largest principal value in size of the electric field gradient at the nucleus, with the atoms at rest and no spin. η is that tensor's asymmetry, from 0 to 1, and near 1 the sign of C_Q means little. Q is 2.85783 for ²H, −25.58 for ¹⁷O, 772 for ¹¹⁵In, 107 for ⁷¹Ga and 122 for ⁶⁷Zn, in mb (Pyykkö, Mol. Phys. 116, 1328, 2018), the last good to 8%. The cores are frozen, so their polarisation is left out. The atoms described are any H, any hydroxyl's O, the nearest metal to any H on metal and, where electrons are trapped, the nearby metal or pair of metals whose spheres gain most s electrons in r²SCAN. Beside an H, those must also match the metals that hold the electrons in our DFT code. If that leaves no O or no metal, the most changed one is added, which is that within 4 Å whose 1s level the defect moves most, up or down. In, Ga and Zn count as bonded to O within 2.65, 2.35 and 2.5 Å, and to H within 2.45, 2.2 and 2.25, and H to O within 1.3.", "film's_making": "The film is modelled by 8 cubic, periodic and stoichiometric cells of 168 atoms, with no surface and no hydrogen of their own. A learned potential cooled each from a melt, at 3 K/ps from 1,900 to 700 K, at no pressure. r²SCAN relaxed the cells to zero pressure, though a cube keeps a shear stress of about 1 GPa, and aged them: it put a vacancy (neutral, and +2) or a proton at each O, or a hydride beside each metal atom, relaxed, undid that and relaxed again, and kept any form that was over 0.04 eV lower with no O–O or metal–metal bond. A wider search can still find lower ones. A sputtered or ALD film isn't made so, and its structure may differ.", "known_errors": "Against PySCF's r²SCAN with all electrons in 11 small molecules, the gradients at In, Ga and Zn were on average 10 to 12% too small with the usual potentials, and 2 to 4% with semicore ones, which free the next s and p shells. With either they were about 4% too small at O, and 3% too large at H. In four cells of amorphous InGaZnO₄, semicore potentials raised In's by 10%, Ga's by 9% and Zn's by 4%. No value here is corrected for that. In five defects' cells with the usual potentials, a cutoff of 600 eV or four k-points moved an element's in r²SCAN by under 1% on average. No larger cell was tried, and no second code has repeated a film.", "lab_check": "Against seven measured couplings of Zn, Ga and O in crystalline oxides and hydroxides, r²SCAN's median miss was 20%, which misses our bar of 15%, LAK's 20% and HSE06's 18%. r²SCAN's were 20 to 26% too small at three Ga, 43% at the one Zn, and up to 17% too large at three O. With semicore potentials, which we tried afterwards, its median miss was 18%. We found none at In or H, or in a film.", "series": "Quadrupole couplings: oxygen vacancies in amorphous InGaZnO₄ (cooled at 3 K/ps)", "cell": {"name": "cell 6, site 88", "atoms_with_no_defect": "In24 Ga24 Zn24 O96", "side_Å": 12.9, "film's_density_g/cm³": 5.88}, "charge": "+2", "metals_about_the_vacant_site_in_the_perfect_film": "In2Ga", "atoms_within_4_Å_of_the_defect_or_described_below,_by_their_numbers_in_this_cell,_xyz_in_Å": "the vacant site: 0.00 0.00 0.00; O 95: 0.55 -0.83 -1.06; O 145: -0.06 -0.26 1.78; In 10: 1.73 -0.63 0.77; Ga 41: -1.73 0.47 1.07; Ga 39: 1.27 0.56 -2.08; O 166: 2.21 1.16 -0.40; In 15: -1.18 -2.06 -1.26; O 74: -2.60 -0.84 0.13; O 77: -2.32 1.88 -0.01; O 89: 0.18 1.94 -2.56; O 122: -0.86 -2.92 1.09; Ga 42: 1.88 2.63 0.70; O 113: 0.22 3.33 0.45; O 108: -2.16 -0.54 -2.64; Zn 54: -3.12 0.76 -1.46; In 1: -1.05 3.14 -1.24; In 4: 0.01 1.24 3.34; O 81: -1.99 1.27 2.68; O 159: 1.99 1.89 2.40; O 164: 3.42 -1.35 -0.37; Zn 63: -0.75 -1.97 3.06; O 144: 0.95 -3.71 -0.85; O 125: 0.75 -0.37 -3.90", "about_this_form": ["A wider search in r²SCAN has since found a lower form at this site and charge."], "nuclei": [{"nucleus": "¹⁷O of atom 145", "is": "the most changed O within 4 Å", "neighbours_(and_how_many_O_each_metal_has)": "Ga at 1.96 Å (4 O), In at 2.09 Å (5 O), In at 2.17 Å (5 O), Zn at 2.25 Å (5 O)", "from_the_defect_Å": 1.8, "in_the_perfect_film": "Zn at 2.02 Å (4 O), In at 2.07 Å (6 O), Zn at 2.10 Å (5 O), In at 2.12 Å (5 O)", "moved_from_there_Å": 1.42, "in_the_perfect_film_in_r²SCAN": {"C_Q_MHz": 2.97, "η": 0.41}, "C_Q_MHz": {"r²SCAN": -2.91, "LAK": -2.81, "HSE06": -3.0}, "η": {"r²SCAN": 0.36, "LAK": 0.38, "HSE06": 0.34}}, {"nucleus": "⁷¹Ga of atom 41", "is": "the most changed metal within 4 Å", "neighbours": "O at 1.82, 1.83, 1.88 and 1.96 Å; nearest metal Zn at 2.91 Å", "from_the_defect_Å": 2.09, "in_the_perfect_film": "O at 1.81, 1.86, 1.87 and 1.88 Å; nearest metal Zn at 2.79 Å", "moved_from_there_Å": 0.32, "in_the_perfect_film_in_r²SCAN": {"C_Q_MHz": -15.3, "η": 0.62}, "C_Q_MHz": {"r²SCAN": 32.4, "LAK": 32.4, "HSE06": 33.5}, "η": {"r²SCAN": 0.72, "LAK": 0.72, "HSE06": 0.74}}], "other_atoms_within_4_Å": {"columns": "the atom (and its neighbours), its distance from the defect in Å, C_Q in MHz in the perfect film in r²SCAN, the same here in r²SCAN, LAK and HSE06, and η here in r²SCAN", "rows": ["O 95 (In2Ga, was In2Ga2) 1.45 -3.28 4.82 4.47 5.10 0.66", "In 10 (5 O, was 6 O) 2.00 237 324 321 342 0.48", "Ga 39 (5 O, was 4 O) 2.50 24.0 17.4 17.7 18.1 0.92", "O 166 (In2Ga2) 2.53 -2.40 -2.37 -2.22 -2.46 0.19", "In 15 (6 O, was 7 O) 2.69 -191 -201 -199 -212 0.45", "O 74 (InGaZn2) 2.73 2.91 3.84 3.71 3.92 0.22", "O 77 (In2GaZn) 2.99 -2.45 -2.25 -2.25 -2.29 0.84", "O 89 (In3Ga) 3.21 -2.27 -1.64 -1.53 -1.76 0.92", "O 122 (In2GaZn, was In2Ga) 3.23 4.01 -2.48 -2.40 -2.58 0.61", "Ga 42 (4 O) 3.31 21.6 12.0 12.0 12.4 0.77", "O 113 (InGaZn) 3.37 4.72 4.32 3.97 4.55 0.59", "O 108 (In2GaZn) 3.45 -2.39 -1.81 -1.74 -1.89 0.49", "Zn 54 (5 O) 3.53 -14.6 13.2 13.5 13.6 0.84", "In 1 (6 O) 3.53 87 -111 -111 -116 0.45", "In 4 (5 O) 3.56 -229 -299 -295 -317 0.62", "O 81 (In2Ga) 3.58 5.47 5.29 5.00 5.50 0.15", "O 159 (InGaZn2, was In2GaZn) 3.65 -3.10 3.24 3.18 3.34 0.59", "O 164 (In4) 3.69 0.94 -1.24 -1.13 -1.36 0.29", "Zn 63 (5 O, was 4 O) 3.72 -23.9 15.0 15.3 15.1 0.81", "O 144 (In2Zn, was In3Zn) 3.92 -2.62 -3.32 -3.14 -3.52 0.95", "O 125 (InGa2Zn, was InGaZn2) 3.98 -2.26 2.93 2.78 3.08 0.82"]}, "run_times": ["r²SCAN ground state, with core levels and field gradients, in VASP, 2 runs (167 to 168 atoms): 721 to 799 s each on 16 vCPUs (AMD EPYC).", "LAK ground state, with core levels and field gradients, in VASP (167 atoms): 1,040 s on 16 vCPUs (AMD EPYC).", "HSE06 ground state, with core levels and field gradients, in VASP (167 atoms): 3,153 s on 16 vCPUs (AMD EPYC)."]}